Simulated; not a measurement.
{"formula": "Ca3VN3", "space_group": "Cmcm", "property": "lattice thermal conductivity", "of": {"temperature_K": 300}, "method": {"name": "the phonons' Boltzmann equation with three-phonon, four-phonon and isotope scattering, and wave-like tunnelling between branches, on forces from r²SCAN", "program": "The DFT code, phono3py 4.13 and FourPhonon 1.3, with our own scripts for the force constants", "known_error": "In our test of r²SCAN near 300 K on 44 crystals that are bonded in three dimensions, it lay typically 13% above single crystals' measured values and 50% above polycrystals', and one in ten was off by a factor of 2."}, "notes": ["The conductivity is a mean over directions, for the perfect lattice as it is at 0 K, whether or not that survives to this temperature.", "The force constants were fitted to the forces in 100 randomly displaced supercells, with Born charges found by perturbation theory with r²SCAN.", "The strongest bonds set the cubic forces' share, which says little of a loosely held atom.", "The carriers' medians are weighted by the heat that each mode carries, and that of the free path needn't be the product of the other two. These medians follow whichever modes still carry the heat, so more scattering can raise them.", "Branches are counted from the lowest at each wavevector.", "The phonons' mesh has 450 wavevectors, and a listed mode's share of the heat is that of all its equivalent wavevectors together. The modes nearest Γ also stand for the longer waves that the mesh misses, so their shares, and those of the lowest frequencies, depend on the mesh.", "Tunnelling between branches is in the conductivity, and is left out of the shares of the heat and of the medians.", "The grains' walls are taken to scatter every phonon. The values by axis within one grain have the bulk crystal's tunnelling.", "An element's sites are numbered in the order in which the structure lists them.", "Wavevectors q are in the reciprocal axes of the conventional cell."], "structure": {"cell": {"a": 8.49, "b": 10.329, "c": 5.053}, "sites": [["Ca", "4c", 0, 0.1083, 0.25], ["Ca", "8g", 0.2138, 0.3848, 0.25], ["V", "4c", 0, 0.6973, 0.25], ["N", "4c", 0, 0.8728, 0.25], ["N", "8g", 0.1928, 0.6241, 0.25]], "relaxed_in": "r²SCAN", "starting_structure": "a measured one from the Crystallography Open Database"}, "values": {"conductivity_W_per_m_K": 8.2, "conductivity_by_axis_W_per_m_K": {"a": 6.6, "b": 8.3, "c": 9.8}, "isotopically_pure_conductivity_W_per_m_K": 8.3, "conductivity_in_100_nm_grains_W_per_m_K": 5.1, "conductivity_by_axis_within_one_100_nm_grain_W_per_m_K": {"a": 4.2, "b": 4.9, "c": 6.3}, "frequency_below_which_heat_is_carried_in_100_nm_grains_cm-1": {"50%": 117, "90%": 276}, "percent_of_heat_by_the_lowest_three_branches_in_100_nm_grains": 47, "lattice_thermal_diffusivity_mm2_per_s": 3.9, "isochoric_heat_capacity_MJ_per_m3_K": 2.11, "heat_carriers": {"median_free_path_nm": 40, "median_speed_km_per_s": 3.9, "median_lifetime_ps": 7.4, "percent_of_heat_capacity_that_carries_half_the_heat": 0.72}, "frequency_below_which_heat_is_carried_cm-1": {"50%": 74, "90%": 229}, "percent_of_heat_by_frequency_cm-1": {"0 to 50": 34, "50 to 100": 27, "100 to 150": 16, "150 to 200": 10, "200 to 250": 5, "250 to 300": 4, "over 300": 5}, "percent_of_heat_by_branch": {"1": 23, "2": 32, "3": 10, "4": 10, "5": 3, "6": 3, "7 to 42": 21}, "modes_that_carry_the_most_heat": [{"branch": 2, "at": "q = (0, 1/5, 0)", "equivalent_wavevectors": 2, "frequency_cm-1": 27, "speed_km_per_s": 4.2, "lifetime_ps": 180, "percent_of_heat": 5.2}, {"branch": 2, "at": "q = (0, 0, 1/9)", "equivalent_wavevectors": 2, "frequency_cm-1": 31, "speed_km_per_s": 4.2, "lifetime_ps": 140, "percent_of_heat": 5.0}, {"branch": 1, "at": "q = (0, 0, 1/9)", "equivalent_wavevectors": 2, "frequency_cm-1": 30, "speed_km_per_s": 4.0, "lifetime_ps": 130, "percent_of_heat": 4.3}, {"branch": 2, "at": "q = (1/5, 1/5, 0)", "equivalent_wavevectors": 4, "frequency_cm-1": 41, "speed_km_per_s": 4.0, "lifetime_ps": 71, "percent_of_heat": 4.0}, {"branch": 1, "at": "q = (1/5, 0, 0)", "equivalent_wavevectors": 2, "frequency_cm-1": 31, "speed_km_per_s": 3.9, "lifetime_ps": 110, "percent_of_heat": 3.8}, {"branch": 1, "at": "q = (0, 1/5, 1/9)", "equivalent_wavevectors": 4, "frequency_cm-1": 40, "speed_km_per_s": 4.0, "lifetime_ps": 47, "percent_of_heat": 2.5}, {"branch": 1, "at": "q = (0, 1/5, 0)", "equivalent_wavevectors": 2, "frequency_cm-1": 27, "speed_km_per_s": 4.1, "lifetime_ps": 77, "percent_of_heat": 2.1}, {"branch": 4, "at": "q = (1/5, 1/5, 1/9)", "equivalent_wavevectors": 8, "frequency_cm-1": 89, "speed_km_per_s": 6.7, "lifetime_ps": 7.7, "percent_of_heat": 2.1}], "heat_capacity_weighted_anharmonic_linewidth_percent_of_frequency": 1.5, "cubic_forces_at_classical_thermal_displacements_percent_of_harmonic": 15, "four_phonon_percent_of_heat_carrying_phonons_scattering": 11, "tunnelling_percent_of_conductivity": 5}, "ground_state": {"method": "r²SCAN", "program": "dft", "energy_above_hull_meV_per_atom": 0, "magnetic_order": "none"}, "notes_on_the_results": {"notes": ["The conductivity would be 13% higher without four-phonon scattering, and 1% lower in the relaxation-time approximation.", "Our own correction for the longest sound waves, which phono3py's mesh samples poorly, gives 15% of the conductivity.", "Tunnelling isn't calculated again for the mean values without four-phonon scattering, with one isotope of each element and in grains, but is held at 0.42 W/(m K).", "By the fitted force constants, the lowest optical mode at Γ is 63 cm⁻¹, with 82% of its kinetic energy on Ca (60% on Ca2 and 22% on Ca1) and 14% on N (11% on N2); and the lowest mode of the waves that double the cell, at q = (1/2, 1/2, 0), is 81 cm⁻¹, with 76% of its kinetic energy on Ca (47% on Ca2 and 28% on Ca1), 14% on N and 10% on V.", "A separate calculation of its harmonic spectrum, by frozen waves, found no imaginary mode at its own wavevectors.", "The remaining notes are on the crystal's structure and ground state.", "At its size, the gap in r²SCAN is typically 20 to 40% too narrow, by our tests, and can be under half the real one."]}, "run_times": {"this_property": ["Drawing of randomly displaced supercells: 2 s on 4 vCPUs (AMD EPYC).", "r²SCAN single point, 92 runs: from 9 s (56 atoms, 2×2×2 k-mesh) to 34 s (70 atoms, 2×2×2 k-mesh) on 16 vCPUs (AMD EPYC), summing to 25 min.", "r²SCAN single point, 12 runs (42 atoms, 2×2×2 k-mesh): 27 to 37 s each on 4 vCPUs, summing to 6.3 min.", "r²SCAN DFPT permittivity and Born charges with their ground state (14 atoms, 90 k-points, 432-point k-mesh for the density and further k-points of its own for the field's response): 3.5 min on 4 vCPUs (Intel Xeon 6975P-C).", "phono3py and FourPhonon, phonon Boltzmann transport with three-phonon scattering and randomly sampled four-phonon processes, after a fit of force constants to given forces (14 atoms, 450 three-phonon q-points): 2.9 min on 16 vCPUs (Intel Xeon).", "Together these used 8.2 vCPU-hours."]}}